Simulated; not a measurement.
{"formula": "Ga7Al", "space_group": "Fm-3m", "property": "plasma frequency and Fermi velocity", "method": {"name": "r²SCAN", "program": "The DFT code and BoltzTraP2 26.3.1", "known_error": "In our tests on 28 metals, its plasma frequencies missed the measured ones by 13% in the median and were mostly too high, most of all in the magnets Fe and FeSn, at 1.7 and 2.6 times the measured."}, "notes": ["BoltzTraP2 interpolated the bands from 5984 irreducible k-points. The sums over the Fermi surface are at 300 K, without spin–orbit coupling. The plasma frequency is Drude's, unscreened. All electrons are taken to have one mean free path λ, which isn't calculated. Correlations that make electrons heavier are left out."], "values": {"plasma_frequency_eV": 11.23, "rms_fermi_velocity_1e5_m_per_s": 14.9, "resistivity_times_mean_free_path_1e-16_ohm_m2": 6.13}, "structure": {"cell": {"a": 8.245}, "sites": [["Ga", "4a", 0, 0, 0], ["Ga", "24d", 0, 0.25, 0.25], ["Al", "4b", 0.5, 0.5, 0.5]], "relaxed_in": "r²SCAN", "starting_structure": "a calculated one from the Alexandria database"}, "ground_state": {"method": "r²SCAN", "program": "dft", "energy_above_hull_meV_per_atom": 140, "magnetic_order": "none"}, "notes_on_the_results": {"notes": ["On their own k-mesh, these sums have 0.38 states per eV and atom at the Fermi level."]}, "run_times": {"this_property": ["r²SCAN single point with band energies, 3 runs (8 atoms, 7×7×7 k-mesh): from 6 s (bands at 29 k-points) to 8 s (bands at 145 k-points) on 4 vCPUs (AMD EPYC), summing to 20 s.", "r²SCAN single point with band energies, 12 runs (8 atoms, 7×7×7 k-mesh): from 7 s (bands at 328 k-points) to 24 s (bands at 2,168 k-points) on 16 vCPUs (AMD EPYC), summing to 2.8 min.", "BoltzTraP2, band interpolation and Boltzmann transport, 6 runs (8 atoms): from 13 s (7 bands, 29 irreducible k-points) to 72 s (7 bands, 2,168 irreducible k-points) on 4 vCPUs (AMD EPYC), summing to 2.4 min.", "BoltzTraP2, band interpolation and Boltzmann transport (8 atoms, 7 bands, 5,984 irreducible k-points): 6.3 min on 32 vCPUs (Intel Xeon).", "Together these used 4.3 vCPU-hours."]}}